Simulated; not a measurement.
{"formula": "KAg2CeI6", "space_group": "R-3", "property": "a calculation that gave no result", "of": {"calculation": "a fit to the energies of spin orders", "settings": {"transition": "Curie"}}, "method": {"name": "a fit to the energies of spin orders, for the crystal as relaxed in r²SCAN+U (U = 1 eV on Ce)", "program": "The DFT code for the ground state"}, "notes": ["The remaining notes are on the crystal's structure and ground state.", "In our tests on UO₂, CeO₂ and CeF₃, the gap in r²SCAN+U was about 1 to 3 eV too narrow (against the measured gaps in Chen and Kaltsoyannis, J. Phys. Chem. C 126, 11426, 2022; Lukens et al., Chemical Science, 2023; and Itoh et al., Journal of Luminescence, 2009).", "r²SCAN+U can choose the wrong magnetic order, or give one to a crystal that really has none."], "caution": "The crystal's structure or ground state is in some doubt; see the notes after the results.", "structure": {"cell": {"a": 8.046, "c": 24.055}, "sites": [["K", "3a", 0, 0, 0], ["Ag", "6c", 0, 0, 0.2252], ["Ce", "3b", 0, 0, 0.5], ["I", "18f", -0.0026, 0.3202, 0.4247]], "relaxed_in": "r²SCAN+U (U = 1 eV on Ce)", "starting_structure": "a calculated one from the Alexandria database"}, "ground_state": {"method": "r²SCAN+U", "program": "dft", "energy_above_hull_meV_per_atom": 52, "magnetic_order": "ferromagnetic", "kind_of_order_is_decided_in_this_method": false}, "notes_on_the_results": {"notes": ["The calculation in r²SCAN+U (U = 1 eV on Ce) gave no ordering temperature. The couplings were to be fitted to the energies of collinear orders. 10 runs were made, in cells of up to 40 atoms, of which 4 are left out, for moments that changed their sizes or directions. The k-meshes have 8 to 18 points. That leaves too few to fix the couplings, so there are no values. Spins that turn over or change size with their order don't follow a Heisenberg model.", "The remaining notes are on the crystal's structure and ground state.", "Started from a learned potential's guess instead, DFT relaxes the crystal into another form, with space group R-3 and 42.86 Å³ per atom, which is 16 meV per atom lower, and which the energy above the hull doesn't count.", "The magnetic order is undecided, since the lowest states are too close to rank with confidence. The spins lie 8.0 Å or more apart and hardly couple, so they would be paramagnetic at all but the lowest temperatures."]}, "run_times": {"this_calculation": ["r²SCAN+U single point, 8 runs (spin-polarised): from 1.7 min (20 atoms, 18 k-points) to 8.5 min (40 atoms, 8 k-points) on 16 vCPUs (Intel Xeon), summing to 39 min.", "r²SCAN+U single point, 2 runs (20 atoms, 16 k-points, spin-polarised): 1.7 to 3.5 min each on 4 vCPUs (Intel Xeon).", "Together these used 11 vCPU-hours."]}}